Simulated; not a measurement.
{"material": "amorphous Al₅₁Si₃₉K₁₀ oxide", "family": "silicate glasses and oxynitrides", "design": {"base": "Al", "second": "K", "second_percent": 10, "third": "Si", "third_percent": 39, "fourth": null, "fourth_percent": 0, "nitrogen": 0}, "nominal_atomic_percent": {"Al": 19.65, "K": 3.85, "O": 61.46, "Si": 15.03}, "method": "The learned potential PET-MAD-S 1.6 cooled 6 melts of about 102 atoms (starting temperature 3800 to 4300 K) at 84 to 94 K/ps, with its pressure corrected to DFT's, to 45% of their starting temperature, and then to 300 K in a few ps. r²SCAN+rVV10 then relaxed each glass's atoms and volume at 0 K. Springs kept the hot anions from pairing. So fast a quench leaves more disorder than a real glass has, and the composition may really crystallise or unmix. VASP then calculated the cells in r²SCAN+rVV10 at one k-point, without spin. A cell counts as relaxed if no force is over 0.15 eV/Å. A learned potential proposes how the ions follow a strain or a field, and directions in which it slides are pinned. That can leave one cell's modulus a fifth too high. The moduli are Voigt's averages, an upper bound. Neighbours are counted within 1.32 times the cation's usual distance to its three nearest anions, and their means are over the cations. The mean bond length averages each kind of bond's median. The formation energy is from the elements' crystals and molecules, whose runs had their own cutoff and k-meshes, with no correction. The electrons' responses are plain r²SCAN's. The spectrum is of independent electrons on a finer mesh, with the empty bands raised by HSE06's shift. Tauc's line is fitted where α is 30,000 to 200,000 per cm, and no gap is given where it ends well below the cells' lowest transitions. The index is at 633 nm, from ε∞ in a finite field, with that spectrum's dispersion.", "check_against_measurements": {"summary": "Against measurements on dense films and bulk glasses of oxides and oxynitrides, this method's mean error, and its root-mean-square error in a change, were: density 1% low and 5% (45 cases); Young's modulus 18% low and 21% (29 cases); index 1% high and 3% (34 cases); dielectric constant κ 3% low and 37% (76 cases); Tauc gap 13% low and 23% (31 cases, and 1 with no value). Over amorphous materials of all sorts, they were 1% high and 2% for 50 bond lengths, and 1% high and 13% for 53 coordination numbers. No formation energy or thermal conductivity was compared.", "properties": {"density": {"bar": "met", "least_change_taken_as_resolved": "12%"}, "Young's modulus": {"bar": "missed, with an error in a change of 21% (23% among films), against a bar of 11% and 64% for predicting no change", "least_change_taken_as_resolved": "26%"}, "refractive index": {"bar": "missed, with an error in a change of 4.1% among films, against a bar of 3.5% and 19% for predicting no change", "least_change_taken_as_resolved": "7%"}, "dielectric constant κ": {"bar": "missed, with an error in a change of 37% (45% among films), against a bar of 15% and 90% for predicting no change", "least_change_taken_as_resolved": "45%"}, "Tauc gap": {"bar": "missed, with an error in a change of 23%, against a bar of 9% and 39% for predicting no change", "least_change_taken_as_resolved": "26%"}, "mean bond length": {"bar": "missed, with an error in a change of 2.7% among films, against a bar of 2% and 22% for predicting no change", "least_change_taken_as_resolved": "4%"}, "mean coordination number": {"bar": "missed, with an error in a change of 13% (15% among films), against a bar of 10% and 69% for predicting no change", "least_change_taken_as_resolved": "17%"}}}, "density_g_per_cm3": {"mean": 2.523, "standard_error": 0.046, "cells": 6}, "youngs_modulus_gpa": {"mean": 80.435, "standard_error": 6.376, "cells": 6}, "refractive_index": {"mean": 1.531, "standard_error": 0.012, "cells": 4}, "static_dielectric_constant": {"mean": 6.004, "standard_error": 0.279, "cells": 4}, "tauc_gap_ev": {"mean": 6.051, "standard_error": 0.04, "cells": 4}, "mean_coordination": {"mean": 4.443, "standard_error": 0.044, "cells": 6}, "mean_bond_length_angstrom": {"mean": 1.922, "standard_error": 0.014, "cells": 6}, "formation_energy_ev_per_atom": {"mean": -3.044, "standard_error": 0.008, "cells": 6}, "reuss_lower_bound_on_youngs_modulus_gpa": 71.395, "neighbours": {"Al": {"O": {"number": 4.158, "median_distance_angstrom": 1.77}}, "K": {"O": {"number": 7.5, "median_distance_angstrom": 2.95}}, "O": {"Al": {"number": 1.334, "median_distance_angstrom": 1.77}, "K": {"number": 0.481, "median_distance_angstrom": 2.95}, "Si": {"number": 0.976, "median_distance_angstrom": 1.622}}, "Si": {"O": {"number": 4.011, "median_distance_angstrom": 1.622}}}, "spectrum": {"note": "Near and below the gap it includes the defect states that so fast a quench leaves.", "photon_energy_ev": [5.1, 5.6, 6.1, 6.6, 7.1, 7.6, 8.1, 8.6, 9.1], "epsilon_2": [0.0, 0.003, 0.016, 0.059, 0.152, 0.298, 0.465, 0.65, 0.814]}, "notes_on_the_results": {"remarks": ["HSE06's highest filled and lowest empty levels at Γ, which may be a defect's, lie 5.32, 5.69, 4.89, 5.47 eV apart in the cells. It puts the six levels on each side of the gap 1.10 eV further apart, on average, than r²SCAN does.", "Tauc's line is fitted to the cells' mean r²SCAN spectrum of independent electrons, raised by that much, where α is 30,000 to 200,000 cm⁻¹. α first reaches 10,000 cm⁻¹ at 6.55 eV and 100,000 cm⁻¹ at 8.05 eV.", "The cells' own indices are 1.567, 1.515, 1.515, 1.526, and those cells' mean density is 2.486 g/cm³."]}, "run_times": ["melt and quench on the learned potential PET-MAD-S 1.6 (with VASP's single points, to correct its pressure), 6 runs (101 to 104 atoms): 5,932 to 6,750 s each on 4 vCPUs (AMD EPYC).", "r²SCAN+rVV10 relaxation in VASP, 6 runs (101 to 104 atoms): 193 to 477 s each on 16 vCPUs (AMD EPYC, Intel Xeon).", "r²SCAN response to a field in VASP, 4 runs (101 to 104 atoms): 708 to 1,180 s each on 16 vCPUs (AMD EPYC, Intel Xeon).", "r²SCAN+rVV10 force constants in VASP, 4 runs (101 to 104 atoms): 674 to 743 s each on 16 vCPUs (AMD EPYC).", "r²SCAN+rVV10 elastic constants in VASP, 6 runs (101 to 104 atoms): 745 to 1,113 s each on 16 vCPUs (AMD EPYC, Intel Xeon).", "HSE06 levels in VASP, 4 runs (101 to 104 atoms): 134 to 167 s each on 16 vCPUs (AMD EPYC, Intel Xeon).", "r²SCAN optical spectrum in VASP, 4 runs (101 to 104 atoms): 365 to 860 s each on 16 vCPUs (AMD EPYC, Intel Xeon).", "r²SCAN response to a field in VASP (again, by damped steps, as the Born charges had missed their sum rule) (101 atoms): 2,609 s on 16 vCPUs (AMD EPYC)."]}